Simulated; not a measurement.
{"material": "Pm-3m ScAl₃(100) on Pnma NiGe(001)", "family": "joints between two conductors", "design": {"substrate": "NiGe", "film": "ScAl3", "fit": 1}, "method": "One abrupt interface between two stoichiometric slabs in vacuum, at 0 K, with the film strained to the substrate. Indices are on the axes of each space group's standard setting. Each crystal was relaxed beforehand in r²SCAN+rVV10 in VASP. The learned potential PET-MAD ranked its faces and endings, and with D3 chose the arrangement, and but for magnetic metals and some other magnets set the film's thinning and inner displacements and each slab's far face, which DFT holds as they are. r²SCAN+rVV10 in our DFT code (PAW, 480 eV, dipole correction) relaxed up to 6 Å on each side of the interface, and the same atoms of each slab alone, for up to three pairs of endings. The values are those of the pair with the highest work of separation less the cost of its two cuts, which is the potential's less what the bare slabs gain in DFT.", "check_against_measurements": {"summary": "The works were compared with published values for 30 pairs. The 6 pairs of solid elements, whose values rest on estimated surface energies, were 0.27 J/m² off (root mean square), but the 24 of a metal on a carbide, nitride or boride, mostly measured as liquid drops and then raised by 28% (the median by which the solid metals' calculated surface energies exceed their liquids' measured surface tensions), were 1.3 J/m² too high on average, and their differences hardly beat predicting none (1.15 against 1.26 J/m²). The work functions of 41 faces, nearly all of elements, were 0.31 eV off, and 0.11 eV too low on average. Works between other compounds, and the distance, are unchecked. About a fifth of the library was added after this comparison: most of its magnets, ordered alloys and semimetals, every crystal of over 24 atoms, and those with Pr, Nd or a noble gas.", "properties": {"work of separation": {"bar": "missed, with an error in a change of 1.18 J/m², against a bar of 0.45 and 1.44 for predicting no change", "least_change_taken_as_resolved": "1.45 J/m²"}, "contact potential": {"bar": "missed, with an error in a change of 0.41 eV, against a bar of 0.30 and 0.82 for predicting no change", "least_change_taken_as_resolved": "0.45 eV"}}}, "warnings": ["Nothing tests how far the two crystals would react in time, or whether this interface could be grown. Other faces, endings or oxygen contents can give very different values."], "substrate": {"formula": "NiGe", "space_group": "Pnma", "lattice_lengths_A": [5.315, 3.426, 5.777], "face": "(001)", "cells_in_the_ending": 1, "outer_planes_before_relaxing": "Ge, Ni at 0.6 Å, Ni at 1.3 Å, Ge at 1.9 Å", "on_the_relaxed_bare_face": "each element's outermost atom lies at a depth of 0.0 Å for Ge and 0.8 Å for Ni", "bare_work_function_eV": 4.56}, "film": {"formula": "ScAl3", "space_group": "Pm-3m", "lattice_lengths_A": [4.079, 4.079, 4.079], "face": "(100)", "cells_in_the_ending": 1, "outer_planes_before_relaxing": "ScAl, Al₂ at 2.0 Å", "on_the_relaxed_bare_face": "each element's outermost atom lies at a depth of 0.0 Å for Sc and 0.1 Å for Al", "note": "The lattice lengths are the unstrained crystal's, and the bare levels the strained film's.", "bare_work_function_eV": 3.65}, "fit": "8 cells of ScAl₃(100) on 7 of NiGe(001), with [01-2] along [120], in 127.5 Å² and 208 atoms; the film is strained by +0.8% and −5.0% in the plane and +1.5% along its normal", "values": {"work_of_separation_J_per_m2": 2.54, "shortest_distance_across_A": 2.42, "contact_potential_eV": -0.91}, "standard_errors": {"work_of_separation_J_per_m2": 0.07, "contact_potential_eV": 0.34, "shortest_distance_across_A": 0.04}, "definitions": {"work_of_separation_J_per_m2": "The energy to part the interface into two relaxed slabs, with the film still strained.", "shortest_distance_across_A": "The shortest distance between an atom of the substrate and one of the film.", "contact_potential_eV": "The film's work function less the substrate's, on the bare faces that join.", "standard_errors": "Rough allowances for tied endings, a field in a slab, charge in r²SCAN's bands or a semimetal's gap on the k-mesh. They aren't statistical, and leave out the method's own error."}, "search": ["the learned potential PET-MAD, with D3's dispersion, relaxed 32 placings of 2 pairs of endings, and has a work of separation of 2.57 J/m² for this one", "NiGe ends, before relaxing and in one cell of its face, in Ge, Ni at 0.6 Å, Ni at 1.3 Å, Ge at 1.9 Å", "ScAl₃ ends, before relaxing and in one cell of its face, in ScAl, Al₂ at 2.0 Å"], "other_endings": ["in the same DFT with ScAl₃ ending in Al₂, ScAl at 2.0 Å, which ranks 0.19 J/m² behind: contact potential −0.24 eV and work of separation 2.39 J/m², with a bare work function of 4.33 eV for ScAl₃ and Al–Ni nearest across (its joined cell's furthest atom, of Ni, moved 1.86 Å; less sure, for a rearranged joined cell)", "another pair of endings ties with the first, in this ranking or in the potential's alone, so its values could have come first"], "bonding": "shortest distance across 2.42 Å (Al–Ni, the film's atom first); contacts within 1.17 times their covalent radii and 0.7 Å of both atoms' shortest: Al–Ni 5.5 per nm² at 2.42–2.71 Å, Al–Ge 9.4 per nm² at 2.51–2.79 Å, Sc–Ge 12.6 per nm² at 2.60–3.31 Å, Sc–Ni 12.6 per nm² at 2.65–3.30 Å", "structure": {"cell_A": [[-6.851, 5.315, 0.0], [-10.277, -10.63, 0.0], [0.0, 0.0, 35.84]], "symbols": "Ge Ni Ni Ge Ge Ni Ni Ge Ge Ni Ni Ge Ge Ni Ni Ge Ge Ni Ni Ge Ge Ni Ni Ge Ge Ni Ni Ge Ge Ni Ni Ge Ge Ni Ni Ge Ge Ni Ni Ge Ge Ni Ni Ge Ge Ni Ni Ge Ge Ni Ni Ge Ge Ni Ni Ge Ge Ni Ni Ge Ge Ni Ni Ge Ge Ni Ni Ge Ge Ni Ni Ge Ge Ni Ni Ge Ge Ni Ni Ge Ge Ni Ni Ge Ge Ni Ni Ge Ge Ni Ni Ge Ge Ni Ni Ge Ge Ni Ni Ge Ge Ni Ni Ge Ge Ni Ni Ge Ge Ni Ni Ge Al Al Sc Al Al Al Sc Al Al Al Sc Al Al Al Sc Al Al Al Sc Al Al Al Sc Al Al Al Sc Al Al Al Sc Al Al Al Sc Al Al Al Sc Al Al Al Sc Al Al Al Sc Al Al Al Sc Al Al Al Sc Al Al Al Sc Al Al Al Sc Al Al Al Sc Al Al Al Sc Al Al Al Sc Al Al Al Sc Al Al Al Sc Al Al Al Sc Al Al Al Sc Al Al Al Sc Al", "substrate_atoms": 112, "positions_from_the_learned_potential_A": [[-12.84, -3.7, 6.68], [-11.13, -5.19, 7.23], [-11.13, -2.6, 7.81], [-12.84, -1.03, 8.34], [-11.13, -4.26, 9.44], [-12.85, -2.67, 10.01], [-5.99, -5.35, 10.66], [-11.13, -1.64, 11.29], [-12.8, -3.69, 12.28], [-11.16, -5.31, 12.96], [-11.1, -2.66, 13.6], [-12.84, -1.06, 14.15], [-11.0, -4.41, 15.26], [-12.6, -2.74, 15.77], [-6.39, -5.31, 16.36], [-11.38, -1.17, 17.04], [-9.42, -3.7, 6.68], [-7.71, -5.19, 7.23], [-7.7, -2.6, 7.81], [-9.42, -1.03, 8.34], [-7.7, -4.26, 9.44], [-9.42, -2.67, 10.01], [-9.42, -0.03, 10.66], [-7.71, -1.64, 11.29], [-9.46, -3.68, 12.26], [-7.71, -5.27, 12.87], [-7.75, -2.55, 13.49], [-9.46, -0.99, 14.26], [-7.89, -4.19, 15.02], [-9.66, -2.6, 15.97], [-9.46, 0.15, 16.56], [-7.74, -1.4, 16.9], [-9.42, 1.62, 6.68], [-7.71, 0.12, 7.23], [-7.7, 2.71, 7.81], [-2.57, -1.03, 8.34], [-7.7, 1.05, 9.44], [-9.42, 2.65, 10.01], [-2.57, -0.03, 10.66], [-7.71, 3.68, 11.29], [-9.41, 1.63, 12.3], [-7.72, 0.02, 12.97], [-7.69, 2.66, 13.56], [-2.6, -1.02, 14.15], [-7.6, 0.95, 15.28], [-9.25, 2.59, 15.67], [-2.91, -0.09, 16.56], [-7.76, 4.01, 16.77], [-5.99, -3.7, 6.68], [-11.13, 0.12, 7.23], [-4.28, -2.6, 7.81], [-5.99, -1.03, 8.34], [-4.28, -4.26, 9.44], [-5.99, -2.67, 10.01], [-5.99, -0.03, 10.66], [-4.28, -1.64, 11.29], [-6.0, -3.67, 12.27], [-11.14, 0.04, 12.92], [-4.29, -2.65, 13.55], [-5.99, -1.04, 14.2], [-4.4, -4.29, 15.23], [-6.15, -2.72, 15.77], [-5.75, -0.16, 16.61], [-4.2, -2.1, 16.9], [-5.99, 1.62, 6.68], [-4.28, 0.12, 7.23], [-4.28, 2.71, 7.81], [-5.99, 4.29, 8.34], [-4.28, 1.05, 9.44], [-5.99, 2.65, 10.01], [-16.27, -5.35, 10.66], [-14.56, -6.95, 11.29], [-6.01, 1.63, 12.28], [-4.31, 0.04, 12.92], [-4.3, 2.69, 13.56], [-5.99, 4.33, 14.13], [-4.36, 1.09, 15.21], [-6.07, 2.68, 15.74], [-16.27, -5.22, 16.38], [-14.65, -6.74, 16.91], [-2.56, 1.62, 6.68], [-0.85, 0.12, 7.23], [-11.13, -7.92, 7.81], [-12.84, -6.34, 8.34], [-11.13, -9.58, 9.44], [-12.85, -7.98, 10.01], [-12.84, -5.35, 10.66], [-11.13, -6.95, 11.29], [-2.6, 1.64, 12.27], [-0.89, 0.04, 12.92], [-11.16, -7.99, 13.53], [-12.82, -6.42, 14.29], [-11.3, -9.63, 15.25], [-12.89, -8.06, 16.0], [-12.67, -5.41, 16.59], [-10.93, -7.07, 16.95], [-9.42, -9.01, 6.68], [-14.56, -5.19, 7.23], [-7.7, -7.92, 7.81], [-9.42, -6.34, 8.34], [-14.56, -4.26, 9.44], [-9.42, -7.98, 10.01], [-9.42, -5.35, 10.66], [-7.71, -6.95, 11.29], [-9.4, -9.03, 12.31], [-14.47, -5.3, 12.96], [-14.5, -2.69, 13.53], [-9.4, -6.4, 14.08], [-14.39, -4.31, 15.26], [-9.43, -8.15, 15.55], [-9.15, -5.53, 16.42], [-7.68, -7.34, 16.82], [-9.45, -9.67, 29.16], [-14.8, -6.68, 29.15], [-14.37, -4.68, 27.0], [-6.45, 4.29, 27.07], [-9.45, -9.66, 24.95], [-14.8, -6.68, 24.96], [-14.4, -4.69, 22.89], [-6.44, 4.28, 22.85], [-9.48, -9.66, 20.72], [-14.77, -6.68, 20.75], [-14.37, -4.46, 18.56], [-6.31, 4.27, 18.81], [-3.03, 1.63, 29.16], [-1.53, -0.7, 29.15], [-11.38, -9.34, 27.0], [-3.45, -0.37, 27.07], [-3.02, 1.63, 24.95], [-1.53, -0.7, 24.96], [-11.38, -9.34, 22.87], [-3.43, -0.37, 22.85], [-3.0, 1.63, 20.71], [-1.49, -0.71, 20.75], [-11.39, -9.42, 18.43], [-3.46, -0.45, 18.92], [-6.88, 2.29, 29.16], [-5.38, -0.03, 29.15], [-4.95, 1.96, 27.0], [-7.31, 0.3, 27.07], [-6.88, 2.29, 24.95], [-5.38, -0.03, 24.96], [-4.94, 1.96, 22.87], [-7.29, 0.3, 22.89], [-6.83, 2.28, 20.71], [-5.36, -0.03, 20.81], [-4.86, 1.8, 18.49], [-7.26, 0.26, 18.79], [-3.88, -2.36, 29.16], [-9.24, 0.63, 29.15], [-8.81, 2.62, 27.0], [-4.31, -4.35, 27.07], [-3.88, -2.36, 24.95], [-9.24, 0.63, 24.96], [-8.77, 2.63, 22.87], [-4.3, -4.35, 22.91], [-3.86, -2.39, 20.84], [-9.23, 0.63, 20.82], [-8.87, 2.54, 18.67], [-4.3, -4.44, 18.75], [-7.74, -1.69, 29.16], [-6.24, -4.02, 29.15], [-5.81, -2.03, 27.0], [-8.16, -3.69, 27.07], [-7.73, -1.69, 24.95], [-6.24, -4.02, 24.96], [-5.79, -2.03, 22.91], [-8.16, -3.68, 22.95], [-7.7, -1.68, 20.92], [-6.26, -4.03, 20.88], [-5.91, -2.14, 18.87], [-8.05, -3.81, 17.71], [-11.59, -1.03, 29.16], [-10.09, -3.36, 29.15], [-9.66, -1.36, 27.0], [-12.02, -3.02, 27.07], [-11.59, -1.03, 24.95], [-10.09, -3.36, 24.96], [-9.65, -1.36, 22.92], [-12.03, -3.02, 22.91], [-11.57, -1.01, 20.89], [-10.09, -3.36, 20.91], [-9.56, -1.5, 18.91], [-12.01, -2.94, 18.91], [-8.59, -5.68, 29.16], [-13.95, -2.69, 29.15], [-6.67, -6.01, 27.0], [-9.02, -7.67, 27.07], [-8.59, -5.68, 24.95], [-13.95, -2.69, 24.96], [-6.68, -6.01, 22.91], [-9.04, -7.67, 22.89], [-8.66, -5.67, 20.9], [-13.96, -2.69, 20.87], [-6.73, -5.99, 18.93], [-9.14, -7.56, 18.96], [-12.45, -5.02, 29.16], [-10.95, -7.34, 29.15], [-10.52, -5.35, 27.0], [-12.87, -7.01, 27.07], [-12.44, -5.01, 24.95], [-10.95, -7.34, 24.96], [-10.55, -5.35, 22.92], [-12.89, -7.01, 22.87], [-12.5, -5.01, 20.8], [-11.02, -7.33, 20.82], [-10.51, -5.17, 18.8], [-12.85, -6.92, 18.74]], "relaxed_positions_A": [[-12.84, -3.7, 6.68], [-11.13, -5.19, 7.23], [-11.13, -2.6, 7.81], [-12.84, -1.03, 8.34], [-11.13, -4.26, 9.44], [-12.85, -2.67, 10.01], [-5.99, -5.35, 10.66], [-11.13, -1.64, 11.29], [-12.8, -3.67, 12.28], [-11.16, -5.31, 12.95], [-11.12, -2.64, 13.62], [-12.86, -1.02, 14.2], [-11.04, -4.4, 15.27], [-12.63, -2.73, 15.84], [-6.36, -5.26, 16.43], [-11.36, -1.19, 17.08], [-9.42, -3.7, 6.68], [-7.71, -5.19, 7.23], [-7.7, -2.6, 7.81], [-9.42, -1.03, 8.34], [-7.7, -4.26, 9.44], [-9.42, -2.67, 10.01], [-9.42, -0.03, 10.66], [-7.71, -1.64, 11.29], [-9.46, -3.67, 12.27], [-7.7, -5.26, 12.86], [-7.75, -2.56, 13.5], [-9.46, -0.99, 14.27], [-7.87, -4.18, 15.05], [-9.68, -2.61, 15.99], [-9.46, 0.11, 16.52], [-7.74, -1.42, 16.93], [-9.42, 1.62, 6.68], [-7.71, 0.12, 7.23], [-7.7, 2.71, 7.81], [-2.57, -1.03, 8.34], [-7.7, 1.05, 9.44], [-9.42, 2.65, 10.01], [-2.57, -0.03, 10.66], [-7.71, 3.68, 11.29], [-9.4, 1.63, 12.3], [-7.72, 0.01, 12.96], [-7.67, 2.66, 13.57], [-2.58, -1.02, 14.17], [-7.59, 0.94, 15.28], [-9.22, 2.58, 15.69], [-2.9, -0.09, 16.59], [-7.74, 4.02, 16.81], [-5.99, -3.7, 6.68], [-11.13, 0.12, 7.23], [-4.28, -2.6, 7.81], [-5.99, -1.03, 8.34], [-4.28, -4.26, 9.44], [-5.99, -2.67, 10.01], [-5.99, -0.03, 10.66], [-4.28, -1.64, 11.29], [-5.99, -3.66, 12.27], [-11.14, 0.03, 12.93], [-4.27, -2.65, 13.55], [-5.97, -1.03, 14.2], [-4.38, -4.28, 15.23], [-6.13, -2.71, 15.78], [-5.76, -0.14, 16.61], [-4.18, -2.08, 16.91], [-5.99, 1.62, 6.68], [-4.28, 0.12, 7.23], [-4.28, 2.71, 7.81], [-5.99, 4.29, 8.34], [-4.28, 1.05, 9.44], [-5.99, 2.65, 10.01], [-16.27, -5.35, 10.66], [-14.56, -6.95, 11.29], [-6.01, 1.63, 12.28], [-4.29, 0.03, 12.91], [-4.3, 2.68, 13.56], [-5.98, 4.35, 14.18], [-4.35, 1.08, 15.22], [-6.07, 2.66, 15.75], [-16.26, -5.19, 16.43], [-14.66, -6.77, 16.95], [-2.56, 1.62, 6.68], [-0.85, 0.12, 7.23], [-11.13, -7.92, 7.81], [-12.84, -6.34, 8.34], [-11.13, -9.58, 9.44], [-12.85, -7.98, 10.01], [-12.84, -5.35, 10.66], [-11.13, -6.95, 11.29], [-2.58, 1.65, 12.27], [-0.87, 0.04, 12.92], [-11.13, -7.99, 13.52], [-12.82, -6.41, 14.29], [-11.29, -9.63, 15.25], [-12.88, -8.06, 15.97], [-12.71, -5.43, 16.55], [-10.95, -7.05, 16.96], [-9.42, -9.01, 6.68], [-14.56, -5.19, 7.23], [-7.7, -7.92, 7.81], [-9.42, -6.34, 8.34], [-14.56, -4.26, 9.44], [-9.42, -7.98, 10.01], [-9.42, -5.35, 10.66], [-7.71, -6.95, 11.29], [-9.38, -9.02, 12.3], [-14.47, -5.31, 12.95], [-14.5, -2.67, 13.53], [-9.39, -6.36, 14.1], [-14.41, -4.29, 15.27], [-9.46, -8.12, 15.53], [-9.19, -5.48, 16.43], [-7.76, -7.31, 16.83], [-9.44, -9.65, 29.23], [-14.79, -6.66, 29.22], [-14.36, -4.67, 27.07], [-6.44, 4.3, 27.14], [-9.43, -9.65, 25.02], [-14.79, -6.66, 25.03], [-14.38, -4.67, 22.96], [-6.43, 4.3, 22.91], [-9.46, -9.65, 20.78], [-14.76, -6.66, 20.81], [-14.35, -4.43, 18.57], [-6.3, 4.29, 18.85], [-3.01, 1.64, 29.23], [-1.51, -0.68, 29.22], [-11.36, -9.32, 27.07], [-3.44, -0.35, 27.14], [-3.01, 1.64, 25.02], [-1.51, -0.68, 25.03], [-11.37, -9.32, 22.93], [-3.43, -0.36, 22.91], [-2.98, 1.64, 20.75], [-1.47, -0.7, 20.8], [-11.38, -9.4, 18.46], [-3.43, -0.44, 18.96], [-6.87, 2.31, 29.23], [-5.37, -0.02, 29.22], [-4.94, 1.97, 27.07], [-7.29, 0.31, 27.14], [-6.86, 2.31, 25.02], [-5.37, -0.02, 25.03], [-4.92, 1.98, 22.92], [-7.27, 0.31, 22.94], [-6.82, 2.29, 20.77], [-5.35, -0.04, 20.85], [-4.89, 1.8, 18.55], [-7.25, 0.26, 18.84], [-3.87, -2.35, 29.23], [-9.22, 0.64, 29.22], [-8.79, 2.64, 27.07], [-4.3, -4.34, 27.14], [-3.87, -2.34, 25.02], [-9.22, 0.64, 25.03], [-8.76, 2.63, 22.93], [-4.29, -4.34, 22.96], [-3.86, -2.38, 20.88], [-9.22, 0.63, 20.86], [-8.86, 2.54, 18.68], [-4.31, -4.45, 18.73], [-7.72, -1.68, 29.23], [-6.22, -4.01, 29.22], [-5.8, -2.01, 27.07], [-8.15, -3.67, 27.14], [-7.72, -1.68, 25.02], [-6.22, -4.01, 25.03], [-5.77, -2.02, 22.97], [-8.15, -3.67, 23.01], [-7.68, -1.67, 20.97], [-6.25, -4.03, 20.89], [-5.89, -2.13, 18.87], [-8.08, -3.82, 17.81], [-11.58, -1.02, 29.23], [-10.08, -3.34, 29.22], [-9.65, -1.35, 27.07], [-12.0, -3.01, 27.14], [-11.57, -1.01, 25.02], [-10.08, -3.34, 25.03], [-9.63, -1.35, 22.98], [-12.02, -3.0, 22.96], [-11.55, -1.0, 20.95], [-10.06, -3.35, 20.95], [-9.54, -1.47, 18.95], [-11.98, -2.94, 19.02], [-8.58, -5.67, 29.23], [-13.93, -2.68, 29.22], [-6.65, -6.0, 27.07], [-9.01, -7.66, 27.14], [-8.58, -5.66, 25.02], [-13.93, -2.68, 25.03], [-6.67, -5.99, 22.97], [-9.03, -7.65, 22.94], [-8.64, -5.66, 20.93], [-13.96, -2.68, 20.93], [-6.71, -6.03, 18.94], [-9.14, -7.56, 19.03], [-12.43, -5.0, 29.23], [-10.93, -7.33, 29.22], [-10.51, -5.34, 27.07], [-12.86, -7.0, 27.14], [-12.43, -5.0, 25.02], [-10.93, -7.33, 25.03], [-10.53, -5.33, 22.98], [-12.87, -6.99, 22.94], [-12.49, -5.0, 20.87], [-11.01, -7.31, 20.89], [-10.53, -5.18, 18.85], [-12.86, -6.92, 18.76]], "largest_force_eV_per_A": 0.028}, "run_times": ["structure search with the learned potential PET-MAD and D3 (208 atoms): 388 s on 16 vCPUs (AMD EPYC).", "r²SCAN+rVV10 relaxation of a slab in our DFT code, 5 runs (96 to 208 atoms): 23 to 811 s each on 16 vCPUs (AMD EPYC, Intel Xeon).", "r²SCAN+rVV10 single point of a slab in our DFT code, 5 runs (96 to 208 atoms): 53 to 487 s each on 16 vCPUs (AMD EPYC, Intel Xeon)."]}